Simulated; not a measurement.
{"formula": "Sc2Nb3Ge3", "space_group": "Amm2", "property": "plasma frequency and Fermi velocity", "method": {"name": "r²SCAN", "program": "The DFT code and BoltzTraP2 26.3.1", "known_error": "In our tests on 28 metals, its plasma frequencies missed the measured ones by 13% in the median and were mostly too high, most of all in the magnets Fe and FeSn, at 1.7 and 2.6 times the measured."}, "notes": ["BoltzTraP2 interpolated the bands from 868 irreducible k-points. The sums over the Fermi surface are at 300 K, without spin–orbit coupling. The plasma frequency is Drude's, unscreened. All electrons are taken to have one mean free path λ, which isn't calculated. Correlations that make electrons heavier are left out."], "values": {"plasma_frequency_eV": 2.01, "rms_fermi_velocity_1e5_m_per_s": 2.55, "resistivity_times_mean_free_path_1e-16_ohm_m2": 36.2, "lowest_plasma_frequency_eV": 1.4, "highest_plasma_frequency_eV": 2.73, "resistivity_times_mean_free_path_along_best_axis_1e-16_ohm_m2": 23.0, "resistivity_times_mean_free_path_along_worst_axis_1e-16_ohm_m2": 57.9}, "structure": {"cell": {"a": 5.413, "b": 13.654, "c": 7.782}, "sites": [["Sc", "2a", 0, 0, 0.0026], ["Sc", "2b", 0.5, 0, 0.5], ["Sc", "4d", 0, 0.1269, 0.3752], ["Nb", "4e", 0.5, 0.134, 0.1131], ["Nb", "8f", 0.25, 0.167, 0.7484], ["Ge", "2a", 0, 0, 0.6405], ["Ge", "2b", 0.5, 0, 0.8625], ["Ge", "4d", 0, 0.1949, 0.0528], ["Ge", "4e", 0.5, 0.1928, 0.4401]], "relaxed_in": "r²SCAN", "starting_structure": "a calculated one from the Materials Project"}, "ground_state": {"method": "r²SCAN", "program": "dft", "energy_above_hull_meV_per_atom": 17, "magnetic_order": "none"}, "notes_on_the_results": {"notes": ["The plasma frequency is 2.73 eV along a, 1.65 along c and 1.40 along b, with a root mean square of 2.01. On their own k-mesh, these sums have 0.43 states per eV and atom at the Fermi level.", "The resistivity times λ is 23.0 × 10⁻¹⁶ Ω m² along a, 45.1 along c and 57.9 along b, with a harmonic mean of 36.2."]}, "run_times": {"this_property": ["r²SCAN single point with band energies, 7 runs (16 atoms, 150 k-points): from 19 s (bands at 56 k-points) to 1.9 min (bands at 868 k-points) on 16 vCPUs (AMD EPYC), summing to 6.4 min.", "BoltzTraP2, band interpolation and Boltzmann transport, 4 runs (16 atoms, 7 bands): from 4 s (56 irreducible k-points) to 7 s (868 irreducible k-points) on 4 vCPUs (AMD EPYC), summing to 20 s.", "Together these used 1.7 vCPU-hours."]}}